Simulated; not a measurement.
{"formula": "GeSiSe3", "space_group": "P-31m", "property": "optical response and colour of a metal", "method": {"name": "r²SCAN+rVV10", "program": "dft", "known_error": "In our tests on 21 metals, its reflectance near 633 nm missed the measured one by 4 percentage points in the median, but by 19 to 28 in copper, TiN and AuAl₂, and in an earlier test by 38 in VN."}, "notes": ["The spectrum is that of independent particles, without local fields or spin–orbit coupling. The free electrons' damping isn't calculated, but taken as 0.1 eV. The transitions between bands are smeared by 0.1 eV, and their lifetimes, which would smooth peaks and dips, are left out.", "A reflectance is a flat surface's at normal incidence, and the colour is that of its mirror reflection in daylight. They and ε are means over polarisations. The film is free-standing and has that mean ε, and the sunlight is AM1.5G. The sphere is far smaller than the wavelength, and a value for a range is a mean over photon energy. The dip is the lowest clear local minimum from 390 to 750 nm, and its place is only rough.", "Local fields would change ε most for light polarised perpendicular to its layers.", "The lowest plasmon is taken as the first energy at which ε₁ rises through zero with an ε₂ under 2, or under 5 if that zero is sharp. The strongest peak of energy loss can lie far higher."], "structure": {"cell": {"a": 6.365, "c": 6.653}, "sites": [["Ge", "2c", "1/3", "2/3", 0], ["Si", "2e", 0, 0, 0.1716], ["Se", "6k", 0.3441, 0, 0.2636]], "relaxed_in": "r²SCAN+rVV10", "starting_structure": "a calculated one from the Alexandria database"}, "values": {"unscreened_plasma_energy_of_free_electrons_eV": 2.45, "least_unscreened_plasma_energy_over_polarisations_eV": 2.07, "polarisation_of_plasmon_and_onset": "across c", "lowest_plasmon_eV": 0.92, "interband_onset_eV": null, "width_of_clear_window_above_plasmon_eV": 0.0, "reflectance_percent": {"450 nm": 31, "550 nm": 35, "633 nm": 33, "650 nm": 32}, "permittivity_at_633_nm": {"ε1": 11, "ε2": 5.9}, "dip_in_reflectance": {"wavelength_nm": 480, "reflectance_percent": 30}, "interband_ε2": {"0.5 eV": 12, "0.75 eV": 5.4, "1 eV": 2.0, "1.25 eV": 3.3, "1.5 eV": 3.5, "2 eV": 5.9, "3 eV": 6.6, "5 eV": 12}, "colour_CIELAB": {"L*": 65, "a*": -1, "b*": 4, "C*": 4}, "sunlight_absorbed_by_an_opaque_piece_percent": 68, "daylight_through_a_10_nm_film_percent": 45, "width_of_hyperbolic_range_eV": 0.08, "absorption_of_a_small_sphere_in_water_um2_per_um3": {"400 to 700 nm": 7.8, "700 to 1350 nm": 3.9}, "mean_interband_ε2_from_800_to_2500_nm": 4.9}, "ground_state": {"method": "r²SCAN+rVV10", "program": "dft", "energy_above_hull_meV_per_atom": 86, "magnetic_order": "none"}, "notes_on_the_results": {"notes": ["The free electrons' plasma energy is 2.45 eV (2.6 across c and 2.1 along c). The plasmon is given for light polarised across c, where the crystal conducts best. With the transitions between bands, the lowest plasmon lies at 0.92 eV, where that polarisation's ε₁ rises through zero and ε₂, with the free electrons' part, is 3.2. With such a loss a zero counts only if its width is under a fifth of its energy, and this one's width is 0.13 eV, which depends on the assumed damping. By axis, the lowest plasmons are: 0.92 eV across c and 0.61 eV along c.", "Up to 8 eV, the mean ε₂ of the transitions between bands has local peaks of 13 at 0.5 eV, 8.5 at 2.3 eV and 16 at 4.6 eV. For light polarised across c, the ε₂ of the transitions between bands is already over 1 at 0.3 eV, the lowest energy that is looked at, so no onset is given. It is over 1 at the plasmon, so no clear window, in which it would stay under 1, opens there.", "Between 0.5 and 5 eV, a small sphere of it in water absorbs with its most prominent peak at 0.86 eV, where its cross-section for each volume is 16 μm² per μm³ and ε is −3.0 + 3.9i for the polarisation that absorbs most. By 5 eV that cross-section has risen further, to 41. The sphere's plasmon needs ε₁ near −3.5 and a small ε₂.", "From 0.75 eV to 0.83 eV the crystal is hyperbolic: ε₁ is negative for one polarisation and positive for another, and in both larger in size than ε₂. The loss matters least at 0.80 eV, where ε is −6.9 + 6.0i across c and 5.0 + 1.4i along c. Its lower end is set by the negative ε₁, and just beyond it ε is −10 + 10i across c. Its upper end is set by the negative ε₁, and just beyond it ε is −4.2 + 4.4i across c."]}, "run_times": {"this_property": ["r²SCAN+rVV10 single point with independent-particle optics (10 atoms, 7×7×7 k-mesh, 66 empty bands): 24 min on 4 vCPUs (AMD EPYC)."]}}